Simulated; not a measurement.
{"formula": "Y8CAs3Se4", "space_group": "R-3m", "property": "electric field gradients and quadrupole couplings", "method": {"name": "r²SCAN", "program": "dft", "known_error": "In our tests on 74 crystals, 83 quadrupole couplings of various elements lay typically 10% from the measured ones, and within 25% four times in five, though small ones can be far off."}, "notes": ["The gradients are for atoms at rest. Vzz is the tensor's principal value of largest size. A coupling is the size of eQVzz/h, for the isotope's tabulated quadrupole moment Q (Stone, IAEA, INDC(NDS)-0833, 2021). A site's number counts its element's sites in the structure's order."], "caution": "Some of these results are doubtful; see the notes after them.", "values": {"sites": {"Y1": {"Vzz_1e21_V_per_m2": 0.5, "asymmetry": 0.0}, "Y2": {"Vzz_1e21_V_per_m2": -1.02, "asymmetry": 0.46}, "C": {"Vzz_1e21_V_per_m2": 0.24, "asymmetry": 0.0}, "As": {"Vzz_1e21_V_per_m2": -1.22, "asymmetry": 0.51, "Vzz_axis": "at 58° to its shortest bond (to Y)", "isotope": "75As", "quadrupole_coupling_size_MHz": 9.19, "highest_NQR_line_MHz": 4.79}, "Se1": {"Vzz_1e21_V_per_m2": -1.04, "asymmetry": 0.0}, "Se2": {"Vzz_1e21_V_per_m2": -2.36, "asymmetry": 0.89}}}, "structure": {"cell": {"a": 8.06, "c": 19.958}, "sites": [["Y", "6c", 0, 0, 0.2538], ["Y", "18h", 0.1544, 0.8456, 0.0741], ["C", "3a", 0, 0, 0], ["As", "9e", 0.5, 0, 0], ["Se", "3b", 0, 0, 0.5], ["Se", "9d", 0.5, 0, 0.5]], "relaxed_in": "r²SCAN", "starting_structure": "a calculated one from the Alexandria database"}, "ground_state": {"method": "r²SCAN", "program": "dft", "energy_above_hull_meV_per_atom": 24, "magnetic_order": "none"}, "notes_on_the_results": {"notes": ["By Löwdin's projections, As's p orbital along the axis of Vzz holds 1.37 electrons, and the two across it 1.35 each on average. These counts move charge from anions to cations, so they compare only between sites with like neighbours, and to about 0.03 electron. In our tests an imbalance of under 0.2 electron followed the gradient poorly.", "At Y1, Y2, C, Se1 and Se2, a coarser mesh of k-points may change the gradient by up to a quarter, or by 0.04 × 10²¹ V/m² where it is small.", "Where the asymmetry is near 1, Vzz's sign and axis say little."]}, "run_times": {"this_property": ["r²SCAN single point with electric field gradients (16 atoms, 8×8×8 k-mesh): 20 s on 16 vCPUs (Intel Xeon).", "r²SCAN single point with electric field gradients (16 atoms, 6×6×6 k-mesh): 80 s on 4 vCPUs (Intel Xeon).", "r²SCAN single point (16 atoms, 700 k-points): 53 s on 16 vCPUs (Intel Xeon).", "Together these used 25 vCPU-minutes."]}}